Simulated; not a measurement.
{"formula": "Sr2Rh4Ge3Sb", "space_group": "P-4m2", "property": "orbital make-up of the electronic states", "method": {"name": "r²SCAN, with Löwdin's projections of the states", "program": "our DFT code", "known_error": "In our tests on 61 crystals, our DFT code and VASP agreed within 0.05 eV on a centre and 1 point on a share nine times in ten, but another choice of orbitals often changes a share by 10 to 60% of itself, and typically moves a centre by 0.1 eV, or by 0.3 for an early metal's d and 0.7 for a metal's p."}, "notes": ["Our DFT code projects the states on free atoms' orbitals, made orthogonal by Löwdin's method, and our own script averages over energy, so counts and shares are approximate.", "A shell's centre is the mean energy of the middle 80% of its filled states, over all its element's atoms, and its marks are the means around their 10% and 90% points. Its count includes its share of the bonds, so a formally empty shell has one too.", "Energies are from the Fermi level, and states are counted down to −12 eV, or −17 for Ge 4s, Ge 4p, Sb 5s and Sb 5p. A shell may have gaps between its marks, so its centre is a mean and needn't be a level. Weight in a distant band can pull a mark far out, and the centre too.", "Densities of states are of both spins, and are converged to about 5%, except beside narrow peaks and in dips. Those at the Fermi level are averaged over about 0.1 eV, so beside a steep edge they take in its tail.", "The rest of the states lies in shells that aren't named, such as most elements' outer s, or in no orbital, as between the atoms. Most metals' empty p shells aren't projected on, so their neighbours' counts and shares take in part of that weight.", "The empty d shell of Sr is projected on for the shares, and not for the counts.", "The d shell of Sr is wide enough to take in part of the neighbours' states, so its weight at the Fermi level can be too high.", "These states are calculated without spin–orbit coupling, which would split Sb 5p."], "structure": {"cell": {"a": 4.363, "c": 10.253}, "sites": [["Sr", "2g", 0, 0.5, 0.2451], ["Rh", "1a", 0, 0, 0], ["Rh", "1b", 0.5, 0.5, 0], ["Rh", "2g", 0, 0.5, 0.6342], ["Ge", "1c", 0.5, 0.5, 0.5], ["Ge", "2g", 0, 0.5, 0.8797], ["Sb", "1d", 0, 0, 0.5]], "relaxed_in": "r²SCAN", "starting_structure": "a calculated one from the Alexandria database"}, "values": {"filled_shells": {"Rh 4d": {"electrons_per_atom": 8.5, "centre_eV": -2.73, "lower_mark_eV": -4.6, "upper_mark_eV": -1.3}, "Ge 4s": {"electrons_per_atom": 1.5, "centre_eV": -9.08, "lower_mark_eV": -10.2, "upper_mark_eV": -4.4}, "Ge 4p": {"electrons_per_atom": 2.9, "centre_eV": -3.43, "lower_mark_eV": -5.3, "upper_mark_eV": -0.8}, "Sb 5s": {"electrons_per_atom": 1.6, "centre_eV": -10.25, "lower_mark_eV": -11.7, "upper_mark_eV": -4.6}, "Sb 5p": {"electrons_per_atom": 3.4, "centre_eV": -3.93, "lower_mark_eV": -6.9, "upper_mark_eV": -0.7}}, "states_at_the_fermi_level_per_eV_per_atom": 0.48, "mean_states_per_eV_per_atom_in_ranges_from_the_fermi_level": {"−1.5 to 0 eV": 0.49, "−0.3 to 0 eV": 0.41, "0 to 0.3 eV": 0.54, "0 to 1.5 eV": 0.51}, "shares_at_the_fermi_level_percent": {"Rh 4d": 41, "Ge 4p": 23, "Sr 4d": 17, "Sb 5p": 9, "Ge 4s": 3, "Sb 5s": 1, "the rest": 6}, "states_at_the_fermi_level_per_eV_per_atom_of_its_element": {"Sr 4d": 0.4, "Rh 4d": 0.5, "Ge 4s": 0.046, "Ge 4p": 0.37, "Sb 5s": 0.033, "Sb 5p": 0.46}}, "ground_state": {"method": "r²SCAN", "program": "our DFT code", "energy_above_hull_meV_per_atom": 88, "magnetic_order": "none"}, "notes_on_the_results": {"notes": ["Within 1.5 eV of the Fermi level the density of states, per eV and atom and averaged over about 0.1 eV, is highest (0.60) at −1.05 eV. Within 1.5 eV of the Fermi level it is lowest (0.37) at the upper end of that range."]}, "run_times": {"this_property": ["Our DFT code, r²SCAN single point with density of states, 2 runs (10 atoms, 256 k-points, 1,575-point k-mesh for the density of states): 40 to 46 s each on 16 vCPUs (Intel Xeon).", "Of these, the runs added for the analysis of the shells (methods run: r²SCAN) used 11 vCPU-minutes.", "Of these, the runs added for the analysis of the Fermi level (methods run: r²SCAN) used 12 vCPU-minutes.", "A calculation may also rest on runs that weren't added for it."]}}